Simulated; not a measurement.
{"formula": "Ba2InF8", "space_group": "P-1", "property": "band gap", "method": {"name": "HSE06, without phonons or spin–orbit coupling", "program": "dft", "known_error": "We have no test on such magnets, and in our tests on 44 magnetic insulators of 3d metals HSE06 missed the measured gap by 0.7 eV on average."}, "notes": ["The least direct gap is taken within one spin.", "HSE06's band edges were sought on its k-mesh, at points where the ground state's bands lie at or near their edges, and where its own levels pointed to a narrower gap. So a place that symmetry doesn't fix is usually taken from those bands, and is only rough.", "HSE06 with spin–orbit coupling isn't set up here for magnets.", "Spin–orbit coupling, which is left out, may change this gap.", "Coordinates of k are in the reciprocal axes of the conventional cell.", "The remaining notes are on the crystal's structure and ground state.", "r²SCAN can choose the wrong magnetic order, or give one to a crystal that really has none."], "caution": "The crystal's structure or ground state is in some doubt; see the notes after the results.", "structure": {"cell": {"a": 4.763, "b": 5.683, "c": 7.408, "alpha": 113.99, "beta": 106, "gamma": 89.5}, "sites": [["Ba", "2i", 0.2358, 0.3428, 0.7204], ["In", "1a", 0, 0, 0], ["F", "2i", -0.0079, 0.2271, 0.3061], ["F", "2i", 0.1988, 0.727, 0.0965], ["F", "2i", 0.3834, 0.8698, 0.5161], ["F", "2i", 0.3711, 0.241, 0.0633]], "relaxed_in": "r²SCAN", "starting_structure": "a calculated one from the Alexandria database"}, "values": {"band_gap_eV": 3.62, "gap_type": "indirect, but nearly direct", "valence_top_at": "near k = (0.13, 0.29, −0.47)", "conduction_bottom_at": "zone-boundary point k = (0, 0.5, 0)", "least_direct_gap_eV": 3.63, "least_direct_gap_at": "near k = (0.14, 0.33, −0.44)", "band_gap_with_spin_orbit_eV": null, "sizes_of_the_largest_moments_within_atomic_spheres_μB": {"F": 0.48}}, "ground_state": {"method": "r²SCAN", "program": "dft", "energy_above_hull_meV_per_atom": 70, "band_gap_eV": 1.82, "magnetic_order": "ferromagnetic", "kind_of_order_is_decided_in_this_method": false}, "notes_on_the_results": {"notes": ["Both edges belong to the minority spin.", "The remaining notes are on the crystal's structure and ground state.", "The crystal's relaxation moved far from the starting structure.", "The magnetic order is undecided, since the lowest states are too close to rank with confidence."]}, "run_times": {"this_property": ["HSE06 single point with band energies (11 atoms, 48 k-points, bands at 6 k-points, spin-polarised): 28 s on 16 vCPUs (AMD EPYC)."]}}